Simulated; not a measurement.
{"formula": "GdRhO3", "space_group": "Pnma", "property": "relaxed structure and formation energy", "method": {"name": "r²SCAN", "program": "dft", "known_error": "On oxides and halides in our tests, it missed measured formation enthalpies by 0.07 eV per atom and volumes by 1% on average. Its competing phases and elements may have used any of our builds. Put on one zero, their energies agreed within 0.13 meV per atom in nine of ten, but about one magnetic run in fifty ended in another state."}, "notes": ["A learned potential took the relaxation's first steps, and DFT finished it. No distortion of lower symmetry was looked for, except any that an order of spins or orbitals brings, so the crystal may be unstable against one.", "The hull is built from a list of measured and predicted phases of these elements, in the same method. Most of those were relaxed by a learned potential and then loosely by DFT, which in a few left the potential's cell as it was.", "In our tests the cohesive energies of 22 transition metals missed by 0.4 eV per atom on average, and a compound carries its elements' errors in proportion.", "A label such as O1 counts that element's sites, in the structure's order.", "The formation energy is relative to ferromagnetic hcp Gd, fcc Rh and O₂ molecules.", "Our list of phases has no other structure of this formula, so none was compared.", "r²SCAN can choose the wrong magnetic order, or give one to a crystal that really has none."], "caution": "Some of these results are doubtful; see the notes after them.", "values": {"formation_energy_eV_per_atom": -2.383, "energy_above_hull_meV_per_atom": 0, "cohesive_energy_eV_per_atom": 5.98, "band_gap_eV": 1.09, "gap_is_direct": true, "least_direct_gap_eV": 1.09, "density_g_per_cm3": 8.76, "volume_Å3_per_atom": 11.69, "magnetic_order": "antiferromagnetic", "kind_of_order_is_decided_in_this_method": false, "net_moment_μB_per_formula_unit": 0.0, "dimensions_of_bonding": 3, "is_polar": false, "nearest_neighbours_Å": {"Rh–O": 2.04, "Gd–O": 2.25}, "neighbours": {"Gd": "8 O at 2.25 to 2.68 Å [1 more O at 3.23 Å]", "Rh": "6 O (2 at 2.04, 2 at 2.06 and 2 at 2.07 Å) [RhO₆ octahedron, angles 87 to 93°]", "O1": "2 Rh at 2.04 Å (140° apart) and 2 Gd at 2.25 and 2.31 Å", "O2": "2 Rh at 2.06 and 2.07 Å (142° apart) and 3 Gd (1 at 2.30, 1 at 2.50 and 1 at 2.68 Å)"}, "shortest_distances_of_other_pairs_Å": {"Gd–Rh": 3.09, "Gd–Gd": 3.72, "Rh–Rh": 3.83}, "lowest_mixture_of_other_formulas": [{"formula": "Gd2Rh2O7", "space_group": "Fd-3m", "share_of_atoms": 0.825, "formation_energy_eV_per_atom": -2.256, "structure_is_by_analogy": true}, {"formula": "Gd2O3", "space_group": "Ia-3", "share_of_atoms": 0.125, "formation_energy_eV_per_atom": -3.722, "structure_is_from": "the Materials Project"}, {"formula": "Rh", "share_of_atoms": 0.05}], "energy_above_that_mixture_meV_per_atom": -57}, "structure": {"cell": {"a": 5.788, "b": 7.657, "c": 5.274}, "sites": [["Gd", "4c", 0.0814, 0.25, 0.4719], ["Rh", "4a", 0, 0, 0], ["O", "4c", 0.4556, 0.25, 0.624], ["O", "8d", 0.1925, 0.5581, 0.6797]], "relaxed_in": "r²SCAN", "before_relaxation": {"source": "a calculated one from the Open Quantum Materials Database", "space_group": "Pnma", "cell": {"a": 5.787, "b": 7.654, "c": 5.291}, "sites": [["Gd", "4c", 0.0847, 0.25, 0.4694], ["Rh", "4a", 0, 0, 0], ["O", "4c", 0.4525, 0.25, 0.6311], ["O", "8d", 0.1907, 0.5604, 0.6775]]}}, "notes_on_the_results": {"notes": ["The lowest orders that were compared lie within 1 meV per magnetic atom of each other, so in this method the crystal would order only below about 10 K, if at all, unless other pairs of spins couple more strongly.", "Through its 8 O, Gd shares faces with 2 Rh, edges with 4 Gd and 4 Rh, and corners with 6 Gd and 2 Rh. Through its 6 O, Rh shares faces with 2 Gd, edges with 4 Gd, and corners with 2 Gd and 6 Rh (Rh–O–Rh 140 to 142°).", "The relaxed crystal is itself among the listed phases, one built by analogy with a form of SmRhO₃.", "The magnetic order is undecided, since the lowest states are too close to rank with confidence.", "The band gap is direct, at Γ.", "At its size, the gap in r²SCAN is typically 20 to 40% too narrow, by our tests, and can be under half the real one."]}, "run_times": {"relaxation_and_ground_state": ["The learned potential PET-OMat, first guess at the structure, which DFT may not use (20 atoms): 7 s on 4 vCPUs (AMD EPYC).", "r²SCAN single point, 11 runs (20 atoms, spin-polarised): from 15 s (36 k-points, light settings) to 29 s (54 k-points) on 4 vCPUs (Intel Xeon), summing to 3.5 min.", "r²SCAN single point, 12 runs (spin-polarised): from 11 s (40 atoms, 18 k-points, light settings) to 37 s (20 atoms, 180 k-points) on 16 vCPUs, summing to 3.6 min.", "r²SCAN relaxation (20 atoms, 54 k-points, spin-polarised, 6 steps): 16 s on 16 vCPUs (Intel Xeon).", "r²SCAN single point with band energies, 2 runs (20 atoms, 180 k-points, spin-polarised): 40 s (bands at 72 k-points) and 44 s (bands at 16 k-points) on 16 vCPUs (Intel Xeon).", "Together these used 99 vCPU-minutes."]}}